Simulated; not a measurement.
{"formula": "KBeTiS3", "space_group": "Cmcm", "property": "electric field gradients and quadrupole couplings", "method": {"name": "r²SCAN", "program": "dft", "known_error": "In our tests on 74 crystals, none a known magnet or with a U, 83 quadrupole couplings lay typically 10% from the measured ones, but small ones can be far off, and in four salts with nearly degenerate d orbitals Fe's Mössbauer splittings were mostly 1.6 to 3 times too large."}, "notes": ["The gradients are for atoms at rest. Vzz is the tensor's principal value of largest size. A coupling is the size of eQVzz/h, for the isotope's tabulated quadrupole moment Q (Stone, IAEA, INDC(NDS)-0833, 2021). A site's number counts its element's sites in the structure's order.", "The gradients are those of the magnetic state, whose order, uneven filling of the orbitals or slight distortion can give a site a gradient or an asymmetry that the structure's symmetry forbids. Where it makes a site's atoms differ, the largest is given. An NQR line leaves out the hyperfine field of that order, which would split it.", "The remaining notes are on the crystal's structure and ground state.", "r²SCAN can give a metal moments that are too large, or that the real one lacks, and can choose the wrong order."], "caution": "Some of these results are doubtful; see the notes after them.", "structure": {"cell": {"a": 3.583, "b": 14.049, "c": 9.643}, "sites": [["K", "4c", 0, 0.2588, 0.25], ["Be", "4c", 0, 0.5349, 0.25], ["Ti", "4a", 0, 0, 0], ["S", "4c", 0, 0.9456, 0.25], ["S", "8f", 0, 0.3856, 0.5666]], "relaxed_in": "r²SCAN", "starting_structure": "a calculated one from the Open Quantum Materials Database"}, "values": {"sites": {"K": {"Vzz_1e21_V_per_m2": -1.37, "asymmetry": 0.85, "isotope": "39K", "quadrupole_coupling_size_MHz": 2.0, "highest_NQR_line_MHz": 1.11}, "Be": {"Vzz_1e21_V_per_m2": -0.2, "asymmetry": 0.64, "isotope": "9Be", "quadrupole_coupling_size_MHz": 0.26, "highest_NQR_line_MHz": 0.138}, "Ti": {"Vzz_1e21_V_per_m2": 4.88, "asymmetry": 0.45, "Vzz_axis": "at 33° to its shortest bond (to S)", "isotope": "49Ti", "quadrupole_coupling_size_MHz": 29.1, "highest_NQR_line_MHz": 6.11}, "S1": {"Vzz_1e21_V_per_m2": -3.08, "asymmetry": 0.81, "isotope": "33S", "quadrupole_coupling_size_MHz": 5.17, "highest_NQR_line_MHz": 2.85}, "S2": {"Vzz_1e21_V_per_m2": 2.09, "asymmetry": 0.32, "isotope": "33S", "quadrupole_coupling_size_MHz": 3.51, "highest_NQR_line_MHz": 1.79}}}, "ground_state": {"method": "r²SCAN", "program": "dft", "energy_above_hull_meV_per_atom": 32, "magnetic_order": "ferromagnetic", "kind_of_order_is_decided_in_this_method": false}, "notes_on_the_results": {"notes": ["At K, Be, S1 and S2, a coarser mesh of k-points may change the gradient by up to a quarter, or by 0.04 × 10²¹ V/m² where it is small.", "Where the asymmetry is near 1, Vzz's sign and axis say little.", "The remaining notes are on the crystal's structure and ground state.", "The magnetic order is undecided, since an order that lay near or below parallel spins in rougher runs has no final run on this structure.", "A distortion to a lower symmetry strains the crystal by up to 0.3% and shifts atoms by up to 0.03 Å, which is averaged out in the structure that is given.", "The ground state's bands, in r²SCAN, touch or overlap only slightly, and that functional can close a real gap."]}, "run_times": {"this_property": ["r²SCAN single point with electric field gradients, 2 runs (24 atoms, spin-polarised): 2.1 min (192 k-points) and 3.6 min (384 k-points) on 16 vCPUs (Intel Xeon)."]}}